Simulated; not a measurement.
{"material": "monolayer SnS on Pb(100)", "family": "contacts to monolayer semiconductors", "design": {"channel": "SnS", "contact": "Pb", "face": "(100)"}, "system": "monolayer SnS on Pb(100)", "channel": "SnS", "contact": "Pb", "contact_structure": "fcc", "contact_face": "(100)", "method": "One unstrained sheet on a slab of the contact, relaxed in r²SCAN+rVV10 by our DFT code, with 0.1 eV of Gaussian smearing, from a structure that the learned potential PET-MAD had chosen and relaxed. The free sheet's HSE06 band edges, with spin–orbit shifts from r²SCAN in VASP, are placed by the electrostatic potential at the sheet's innermost atoms. The values are the cells' weighted mean.", "check_against_measurements": {"summary": "Against published spectra of 18 monolayers on clean conductors (such as those of Bruix et al.), hole barriers were 0.20 eV off (root mean square, and 0.64 at worst), and the change from one channel to another 0.13 eV off, while three monolayer transistors' electron barriers (Xing et al. and Liu et al.) were 0.16 to 0.63 eV under the calculated ones. The change from one contact to another is much less sure: in those spectra it was 0.23 eV off, no better than predicting no change (0.20), and in devices, mostly of thicker flakes that were calculated as one sheet, it was 0.34 eV off against 0.42, a gain that rests on one laboratory's series, with only 5 of 14 large calculated changes measured at half their size or more. One more measured contact gave no result, as its relaxation didn't settle. A later comparison, with one spectrum each of MoSSe, WSSe, PtTe₂, phosphorene, arsenene and PbI₂ (such as that of Sakano et al.), was worse: their hole barriers were 0.38 eV off (0.73 for phosphorene), and a change of channel 0.41 eV, against 0.73 for predicting none. Beyond those, only the dichalcogenides of Mo and W, PtSe₂, InSe and GaSe were compared. The other properties, the metallic compounds and most of the other contacts weren't.", "properties": {"electron barrier": {"bar": "missed, with an error of 0.23 eV in a change of contact in spectra, against 0.20 for predicting no change, though it met the bar in devices and, over all the spectra, for a change of channel", "least_change_taken_as_resolved": "0.45 eV"}, "hole barrier": {"bar": "missed, with an error of 0.23 eV in a change of contact in spectra, against 0.20 for predicting no change, though it met the bar in devices and, over all the spectra, for a change of channel", "least_change_taken_as_resolved": "0.45 eV"}}, "failed": {"a barrier's change between two contacts, against spectra": "an error in a change of 0.23 eV, against a bar of 0.40 and 0.20 for predicting no change, though it beat that against devices"}}, "limits": "This is an ideal, clean and static contact to an undoped sheet, unlike a metal that is evaporated straight onto one. The free sheet's edges are moved rigidly, which leaves out the contact's screening of the gap and the mixing of their states. Barriers read from transistors can be far lower. Only pure Fe, Co and Ni have spin, and no charge density wave is looked for, though a contact's free top layer can relax into one. The sheet can shift one thin slab's work function by up to about 0.3 eV.", "definitions": "The electron barrier is the sheet's conduction edge less the Fermi level, and the hole barrier the Fermi level less its valence edge. The spacing is between the two facing planes of atoms. The work of separation parts the two without letting either relax.", "free_sheet": {"structure": "puckered", "lattice_A": [3.959, 4.351], "ionisation_energy_eV": 5.134, "electron_affinity_eV": 2.996}, "values": {"electron_barrier_eV": 0.844, "hole_barrier_eV": 1.294, "work_function_of_slab_underside_eV": 3.945, "vacuum_level_change_on_adding_sheet_eV": 0.009, "rigid_work_of_separation_J_per_m2": 0.438, "spacing_between_outer_planes_A": 3.187}, "cells": [{"contact_thickness": "4 planes", "contact_strains": [0.022, -0.0189], "area_A2": 172.26, "weight": 0.5, "values": {"electron_barrier_eV": 0.923, "hole_barrier_eV": 1.215, "work_function_of_slab_underside_eV": 4.015, "vacuum_level_change_on_adding_sheet_eV": 0.017, "rigid_work_of_separation_J_per_m2": 0.42, "spacing_between_outer_planes_A": 3.217}, "largest_force_eV_per_A": 0.011, "structure_from_learned_potential": {"cell_A": [[-7.919, 0.0, 0.0], [-3.959, -21.753, 0.0], [0.0, 0.0, 27.545]], "symbols": ["Sn", "Sn", "S", "S", "Sn", "Sn", "S", "S", "Sn", "Sn", "S", "S", "Sn", "Sn", "S", "S", "Sn", "Sn", "S", "S", "Sn", "Sn", "S", "S", "Sn", "Sn", "S", "S", "Sn", "Sn", "S", "S", "Sn", "Sn", "S", "S", "Sn", "Sn", "S", "S", "Pb", "Pb", "Pb", "Pb", "Pb", "Pb", "Pb", "Pb", "Pb", "Pb", "Pb", "Pb", "Pb", "Pb", "Pb", "Pb", "Pb", "Pb", "Pb", "Pb", "Pb", "Pb", "Pb", "Pb", "Pb", "Pb", "Pb", "Pb", "Pb", "Pb", "Pb", "Pb", "Pb", "Pb", "Pb", "Pb", "Pb", "Pb", "Pb", "Pb", "Pb", "Pb", "Pb", "Pb", "Pb", "Pb", "Pb", "Pb", "Pb", "Pb", "Pb", "Pb", "Pb", "Pb", "Pb", "Pb"], "positions_A": [[-11.947, -26.615, 17.606], [-9.98, -24.408, 20.522], [-11.966, -26.156, 20.157], [-9.992, -23.996, 17.948], [-11.983, -22.229, 17.687], [-9.987, -20.027, 20.529], [-11.97, -21.799, 20.224], [-10.006, -19.664, 17.95], [-11.974, -17.885, 17.598], [-9.979, -15.696, 20.506], [-11.963, -17.455, 20.15], [-9.98, -15.292, 17.936], [-11.946, -13.502, 17.662], [-9.988, -11.337, 20.545], [-11.969, -13.102, 20.219], [-10.016, -10.963, 17.971], [-7.983, -26.584, 17.578], [-6.038, -24.408, 20.531], [-8.007, -26.168, 20.149], [-6.034, -24.007, 17.962], [-8.018, -22.229, 17.601], [-6.046, -20.035, 20.536], [-8.014, -21.796, 20.158], [-6.024, -19.674, 17.958], [-8.012, -17.902, 17.563], [-6.032, -15.708, 20.525], [-8.008, -17.462, 20.12], [-6.006, -15.303, 17.959], [-7.981, -13.549, 17.613], [-6.039, -11.344, 20.542], [-8.008, -13.102, 20.166], [-6.032, -10.961, 17.96], [-8.035, -9.21, 17.619], [-6.031, -6.988, 20.529], [-8.01, -8.751, 20.158], [-6.014, -6.618, 17.957], [-4.07, -9.157, 17.622], [-2.073, -6.986, 20.519], [-4.049, -8.751, 20.179], [-2.063, -6.617, 17.943], [-6.213, -3.084, 14.469], [-3.102, -1.582, 14.419], [0.006, -0.009, 14.445], [-7.634, -7.816, 14.482], [-4.548, -6.207, 14.408], [-1.382, -4.673, 14.422], [-9.022, -12.438, 14.486], [-5.958, -10.907, 14.445], [-2.844, -9.319, 14.414], [-10.462, -17.086, 14.449], [-7.338, -15.573, 14.438], [-4.241, -13.967, 14.399], [-8.796, -20.215, 14.457], [-5.667, -18.672, 14.412], [-0.707, -2.331, 12.075], [-5.515, -0.777, 12.075], [-6.363, -20.976, 12.075], [-2.121, -6.992, 12.075], [-6.929, -5.438, 12.075], [-3.818, -3.884, 12.075], [-3.535, -11.654, 12.075], [-8.343, -10.1, 12.075], [-5.232, -8.546, 12.075], [-4.949, -16.315, 12.075], [-9.757, -14.761, 12.075], [-6.646, -13.207, 12.075], [-11.171, -19.422, 12.075], [-8.06, -17.869, 12.075], [-3.111, -1.554, 9.332], [-7.919, 0.0, 9.332], [-8.767, -20.199, 9.332], [-4.525, -6.215, 9.332], [-1.414, -4.661, 9.332], [-6.222, -3.108, 9.332], [-5.939, -10.877, 9.332], [-2.828, -9.323, 9.332], [-7.636, -7.769, 9.332], [-7.353, -15.538, 9.332], [-4.242, -13.984, 9.332], [-9.05, -12.43, 9.332], [-5.656, -18.646, 9.332], [-10.464, -17.092, 9.332], [-5.515, -0.777, 7.0], [-6.363, -20.976, 7.0], [-11.171, -19.422, 7.0], [-6.929, -5.438, 7.0], [-3.818, -3.884, 7.0], [-0.707, -2.331, 7.0], [-8.343, -10.1, 7.0], [-5.232, -8.546, 7.0], [-2.121, -6.992, 7.0], [-9.757, -14.761, 7.0], [-6.646, -13.207, 7.0], [-3.535, -11.654, 7.0], [-8.06, -17.869, 7.0], [-4.949, -16.315, 7.0]]}, "structure_after_dft": {"cell_A": [[-7.919, 0.0, 0.0], [-3.959, -21.753, 0.0], [0.0, 0.0, 27.545]], "symbols": ["Sn", "Sn", "S", "S", "Sn", "Sn", "S", "S", "Sn", "Sn", "S", "S", "Sn", "Sn", "S", "S", "Sn", "Sn", "S", "S", "Sn", "Sn", "S", "S", "Sn", "Sn", "S", "S", "Sn", "Sn", "S", "S", "Sn", "Sn", "S", "S", "Sn", "Sn", "S", "S", "Pb", "Pb", "Pb", "Pb", "Pb", "Pb", "Pb", "Pb", "Pb", "Pb", "Pb", "Pb", "Pb", "Pb", "Pb", "Pb", "Pb", "Pb", "Pb", "Pb", "Pb", "Pb", "Pb", "Pb", "Pb", "Pb", "Pb", "Pb", "Pb", "Pb", "Pb", "Pb", "Pb", "Pb", "Pb", "Pb", "Pb", "Pb", "Pb", "Pb", "Pb", "Pb", "Pb", "Pb", "Pb", "Pb", "Pb", "Pb", "Pb", "Pb", "Pb", "Pb", "Pb", "Pb", "Pb", "Pb"], "positions_A": [[-11.948, -26.592, 17.59], [-9.978, -24.419, 20.512], [-11.966, -26.162, 20.151], [-9.992, -23.997, 17.946], [-11.98, -22.229, 17.675], [-9.986, -20.038, 20.502], [-11.973, -21.801, 20.222], [-10.002, -19.662, 17.923], [-11.982, -17.886, 17.574], [-9.979, -15.714, 20.482], [-11.965, -17.465, 20.134], [-9.989, -15.286, 17.92], [-11.958, -13.494, 17.648], [-9.988, -11.349, 20.515], [-11.972, -13.108, 20.218], [-10.012, -10.957, 17.941], [-7.994, -26.571, 17.558], [-6.036, -24.42, 20.51], [-8.009, -26.172, 20.137], [-6.033, -24.006, 17.946], [-8.014, -22.228, 17.587], [-6.048, -20.044, 20.51], [-8.016, -21.806, 20.148], [-6.033, -19.668, 17.933], [-8.015, -17.906, 17.53], [-6.033, -15.721, 20.489], [-8.01, -17.465, 20.091], [-6.008, -15.3, 17.928], [-7.991, -13.543, 17.591], [-6.04, -11.359, 20.53], [-8.012, -13.11, 20.15], [-6.035, -10.962, 17.954], [-8.028, -9.213, 17.597], [-6.029, -6.997, 20.494], [-8.012, -8.752, 20.137], [-6.014, -6.608, 17.924], [-4.077, -9.164, 17.603], [-2.073, -6.991, 20.485], [-4.05, -8.756, 20.162], [-2.066, -6.598, 17.913], [-6.199, -3.063, 14.408], [-3.078, -1.596, 14.364], [0.004, 0.009, 14.357], [-7.636, -7.769, 14.401], [-4.553, -6.218, 14.363], [-1.409, -4.672, 14.366], [-9.045, -12.405, 14.396], [-5.955, -10.891, 14.402], [-2.833, -9.335, 14.356], [-10.451, -17.066, 14.384], [-7.316, -15.563, 14.385], [-4.231, -13.987, 14.339], [-8.817, -20.174, 14.398], [-5.695, -18.69, 14.378], [-0.707, -2.331, 12.064], [-5.515, -0.777, 12.064], [-6.363, -20.976, 12.064], [-2.121, -6.992, 12.064], [-6.929, -5.438, 12.064], [-3.818, -3.884, 12.064], [-3.535, -11.654, 12.064], [-8.343, -10.1, 12.064], [-5.232, -8.546, 12.064], [-4.949, -16.315, 12.064], [-9.757, -14.761, 12.064], [-6.646, -13.207, 12.064], [-11.171, -19.422, 12.064], [-8.06, -17.869, 12.064], [-3.111, -1.554, 9.378], [-7.919, 0.0, 9.378], [-8.767, -20.199, 9.378], [-4.525, -6.215, 9.378], [-1.414, -4.661, 9.378], [-6.222, -3.108, 9.378], [-5.939, -10.877, 9.378], [-2.828, -9.323, 9.378], [-7.636, -7.769, 9.378], [-7.353, -15.538, 9.378], [-4.242, -13.984, 9.378], [-9.05, -12.43, 9.378], [-5.656, -18.646, 9.378], [-10.464, -17.092, 9.378], [-5.515, -0.777, 7.084], [-6.363, -20.976, 7.084], [-11.171, -19.422, 7.084], [-6.929, -5.438, 7.084], [-3.818, -3.884, 7.084], [-0.707, -2.331, 7.084], [-8.343, -10.1, 7.084], [-5.232, -8.546, 7.084], [-2.121, -6.992, 7.084], [-9.757, -14.761, 7.084], [-6.646, -13.207, 7.084], [-3.535, -11.654, 7.084], [-8.06, -17.869, 7.084], [-4.949, -16.315, 7.084]]}}, {"contact_thickness": "5 planes", "contact_strains": [0.022, -0.0189], "area_A2": 172.26, "weight": 0.5, "values": {"electron_barrier_eV": 0.766, "hole_barrier_eV": 1.372, "work_function_of_slab_underside_eV": 3.876, "vacuum_level_change_on_adding_sheet_eV": 0.001, "rigid_work_of_separation_J_per_m2": 0.457, "spacing_between_outer_planes_A": 3.157}, "largest_force_eV_per_A": 0.035, "structure_from_learned_potential": {"cell_A": [[-7.919, 0.0, 0.0], [-3.959, -21.753, 0.0], [0.0, 0.0, 29.972]], "symbols": ["Sn", "Sn", "S", "S", "Sn", "Sn", "S", "S", "Sn", "Sn", "S", "S", "Sn", "Sn", "S", "S", "Sn", "Sn", "S", "S", "Sn", "Sn", "S", "S", "Sn", "Sn", "S", "S", "Sn", "Sn", "S", "S", "Sn", "Sn", "S", "S", "Sn", "Sn", "S", "S", "Pb", "Pb", "Pb", "Pb", "Pb", "Pb", "Pb", "Pb", "Pb", "Pb", "Pb", "Pb", "Pb", "Pb", "Pb", "Pb", "Pb", "Pb", "Pb", "Pb", "Pb", "Pb", "Pb", "Pb", "Pb", "Pb", "Pb", "Pb", "Pb", "Pb", "Pb", "Pb", "Pb", "Pb", "Pb", "Pb", "Pb", "Pb", "Pb", "Pb", "Pb", "Pb", "Pb", "Pb", "Pb", "Pb", "Pb", "Pb", "Pb", "Pb", "Pb", "Pb", "Pb", "Pb", "Pb", "Pb", "Pb", "Pb", "Pb", "Pb", "Pb", "Pb", "Pb", "Pb", "Pb", "Pb", "Pb", "Pb", "Pb", "Pb"], "positions_A": [[-15.769, -31.442, 20.058], [-13.765, -29.274, 22.961], [-15.747, -31.034, 22.606], [-13.769, -28.892, 20.39], [-15.716, -27.103, 20.04], [-13.77, -24.938, 22.972], [-15.751, -26.69, 22.602], [-13.788, -24.538, 20.403], [-15.758, -22.73, 20.061], [-13.781, -20.56, 22.969], [-15.753, -22.324, 22.616], [-13.773, -20.208, 20.39], [-15.734, -18.415, 19.978], [-13.775, -16.246, 22.951], [-15.748, -17.999, 22.554], [-13.76, -15.841, 20.385], [-11.813, -31.465, 20.003], [-9.818, -29.277, 22.964], [-11.792, -31.032, 22.559], [-9.787, -28.899, 20.391], [-11.772, -27.158, 20.006], [-9.816, -24.942, 22.954], [-11.788, -26.688, 22.563], [-9.81, -24.527, 20.369], [-11.814, -22.792, 20.092], [-9.812, -20.557, 22.963], [-11.791, -22.325, 22.617], [-9.805, -20.205, 20.378], [-11.786, -18.46, 19.997], [-9.8, -16.243, 22.94], [-11.783, -17.987, 22.544], [-9.799, -15.823, 20.368], [-11.779, -14.066, 20.108], [-9.798, -11.866, 22.956], [-11.792, -13.622, 22.638], [-9.832, -11.478, 20.376], [-7.81, -14.075, 19.998], [-5.872, -11.868, 22.955], [-7.829, -13.631, 22.56], [-5.856, -11.479, 20.369], [-6.201, -3.093, 16.964], [-3.103, -1.53, 16.901], [-0.005, -0.054, 17.016], [-7.641, -7.878, 16.974], [-4.547, -6.188, 16.898], [-1.318, -4.665, 16.954], [-9.073, -12.409, 17.008], [-5.972, -10.975, 16.928], [-2.892, -9.283, 16.934], [-10.464, -17.065, 17.015], [-7.329, -15.547, 16.872], [-4.19, -13.973, 16.934], [-8.858, -20.189, 16.931], [-5.654, -18.677, 16.883], [-0.707, -2.331, 14.496], [-5.515, -0.777, 14.496], [-6.363, -20.976, 14.496], [-2.121, -6.992, 14.496], [-6.929, -5.438, 14.496], [-3.818, -3.884, 14.496], [-3.535, -11.654, 14.496], [-8.343, -10.1, 14.496], [-5.232, -8.546, 14.496], [-4.949, -16.315, 14.496], [-9.757, -14.761, 14.496], [-6.646, -13.207, 14.496], [-11.171, -19.422, 14.496], [-8.06, -17.869, 14.496], [-3.111, -1.554, 11.977], [-7.919, 0.0, 11.977], [-8.767, -20.199, 11.977], [-4.525, -6.215, 11.977], [-1.414, -4.661, 11.977], [-6.222, -3.108, 11.977], [-5.939, -10.877, 11.977], [-2.828, -9.323, 11.977], [-7.636, -7.769, 11.977], [-7.353, -15.538, 11.977], [-4.242, -13.984, 11.977], [-9.05, -12.43, 11.977], [-5.656, -18.646, 11.977], [-10.464, -17.092, 11.977], [-5.515, -0.777, 9.368], [-6.363, -20.976, 9.368], [-11.171, -19.422, 9.368], [-6.929, -5.438, 9.368], [-3.818, -3.884, 9.368], [-0.707, -2.331, 9.368], [-8.343, -10.1, 9.368], [-5.232, -8.546, 9.368], [-2.121, -6.992, 9.368], [-9.757, -14.761, 9.368], [-6.646, -13.207, 9.368], [-3.535, -11.654, 9.368], [-8.06, -17.869, 9.368], [-4.949, -16.315, 9.368], [0.0, 0.0, 7.0], [-8.767, -20.199, 7.0], [-5.656, -18.646, 7.0], [-1.414, -4.661, 7.0], [-6.222, -3.108, 7.0], [-3.111, -1.554, 7.0], [-2.828, -9.323, 7.0], [-7.636, -7.769, 7.0], [-4.525, -6.215, 7.0], [-4.242, -13.984, 7.0], [-9.05, -12.43, 7.0], [-5.939, -10.877, 7.0], [-10.464, -17.092, 7.0], [-7.353, -15.538, 7.0]]}, "structure_after_dft": {"cell_A": [[-7.919, 0.0, 0.0], [-3.959, -21.753, 0.0], [0.0, 0.0, 29.972]], "symbols": ["Sn", "Sn", "S", "S", "Sn", "Sn", "S", "S", "Sn", "Sn", "S", "S", "Sn", "Sn", "S", "S", "Sn", "Sn", "S", "S", "Sn", "Sn", "S", "S", "Sn", "Sn", "S", "S", "Sn", "Sn", "S", "S", "Sn", "Sn", "S", "S", "Sn", "Sn", "S", "S", "Pb", "Pb", "Pb", "Pb", "Pb", "Pb", "Pb", "Pb", "Pb", "Pb", "Pb", "Pb", "Pb", "Pb", "Pb", "Pb", "Pb", "Pb", "Pb", "Pb", "Pb", "Pb", "Pb", "Pb", "Pb", "Pb", "Pb", "Pb", "Pb", "Pb", "Pb", "Pb", "Pb", "Pb", "Pb", "Pb", "Pb", "Pb", "Pb", "Pb", "Pb", "Pb", "Pb", "Pb", "Pb", "Pb", "Pb", "Pb", "Pb", "Pb", "Pb", "Pb", "Pb", "Pb", "Pb", "Pb", "Pb", "Pb", "Pb", "Pb", "Pb", "Pb", "Pb", "Pb", "Pb", "Pb", "Pb", "Pb", "Pb", "Pb"], "positions_A": [[-15.777, -31.456, 20.013], [-13.764, -29.285, 22.907], [-15.75, -31.041, 22.569], [-13.765, -28.886, 20.34], [-15.725, -27.096, 20.004], [-13.767, -24.947, 22.925], [-15.751, -26.696, 22.58], [-13.788, -24.536, 20.359], [-15.765, -22.734, 20.023], [-13.777, -20.573, 22.915], [-15.755, -22.335, 22.588], [-13.773, -20.197, 20.341], [-15.742, -18.411, 19.95], [-13.77, -16.256, 22.911], [-15.746, -18.001, 22.532], [-13.762, -15.833, 20.348], [-11.813, -31.474, 19.969], [-9.816, -29.289, 22.905], [-11.793, -31.043, 22.529], [-9.79, -28.89, 20.336], [-11.773, -27.134, 19.977], [-9.812, -24.952, 22.921], [-11.788, -26.697, 22.545], [-9.812, -24.535, 20.345], [-11.811, -22.792, 20.043], [-9.812, -20.572, 22.912], [-11.791, -22.337, 22.58], [-9.802, -20.196, 20.333], [-11.791, -18.437, 19.971], [-9.797, -16.253, 22.907], [-11.785, -17.995, 22.533], [-9.801, -15.83, 20.342], [-11.778, -14.064, 20.07], [-9.801, -11.873, 22.915], [-11.791, -13.631, 22.615], [-9.83, -11.485, 20.338], [-7.817, -14.061, 19.979], [-5.867, -11.882, 22.919], [-7.832, -13.636, 22.549], [-5.859, -11.486, 20.339], [-6.192, -3.089, 16.875], [-3.086, -1.558, 16.799], [0.003, -0.009, 16.872], [-7.631, -7.822, 16.862], [-4.551, -6.211, 16.811], [-1.364, -4.661, 16.841], [-9.072, -12.386, 16.887], [-5.944, -10.97, 16.856], [-2.85, -9.288, 16.828], [-10.438, -17.051, 16.872], [-7.306, -15.574, 16.805], [-4.21, -13.974, 16.825], [-8.85, -20.185, 16.855], [-5.675, -18.7, 16.816], [-0.707, -2.331, 14.492], [-5.515, -0.777, 14.492], [-6.363, -20.976, 14.492], [-2.121, -6.992, 14.492], [-6.929, -5.438, 14.492], [-3.818, -3.884, 14.492], [-3.535, -11.654, 14.492], [-8.343, -10.1, 14.492], [-5.232, -8.546, 14.492], [-4.949, -16.315, 14.492], [-9.757, -14.761, 14.492], [-6.646, -13.207, 14.492], [-11.171, -19.422, 14.492], [-8.06, -17.869, 14.492], [-3.111, -1.554, 11.996], [-7.919, 0.0, 11.996], [-8.767, -20.199, 11.996], [-4.525, -6.215, 11.996], [-1.414, -4.661, 11.996], [-6.222, -3.108, 11.996], [-5.939, -10.877, 11.996], [-2.828, -9.323, 11.996], [-7.636, -7.769, 11.996], [-7.353, -15.538, 11.996], [-4.242, -13.984, 11.996], [-9.05, -12.43, 11.996], [-5.656, -18.646, 11.996], [-10.464, -17.092, 11.996], [-5.515, -0.777, 9.431], [-6.363, -20.976, 9.431], [-11.171, -19.422, 9.431], [-6.929, -5.438, 9.431], [-3.818, -3.884, 9.431], [-0.707, -2.331, 9.431], [-8.343, -10.1, 9.431], [-5.232, -8.546, 9.431], [-2.121, -6.992, 9.431], [-9.757, -14.761, 9.431], [-6.646, -13.207, 9.431], [-3.535, -11.654, 9.431], [-8.06, -17.869, 9.431], [-4.949, -16.315, 9.431], [0.0, 0.0, 7.132], [-8.767, -20.199, 7.132], [-5.656, -18.646, 7.132], [-1.414, -4.661, 7.132], [-6.222, -3.108, 7.132], [-3.111, -1.554, 7.132], [-2.828, -9.323, 7.132], [-7.636, -7.769, 7.132], [-4.525, -6.215, 7.132], [-4.242, -13.984, 7.132], [-9.05, -12.43, 7.132], [-5.939, -10.877, 7.132], [-10.464, -17.092, 7.132], [-7.353, -15.538, 7.132]]}}], "run_times": ["starting structure from the learned potential PET-MAD, 2 runs (96 to 110 atoms): 33 to 42 s each on 16 vCPUs (AMD EPYC).", "r²SCAN+rVV10 relaxation in our DFT code, 2 runs (96 to 110 atoms): 621 to 1,334 s each on 60 vCPUs (Intel Xeon).", "r²SCAN+rVV10 single point in our DFT code, 2 runs (96 to 110 atoms): 109 to 338 s each on 60 vCPUs (AMD EPYC, Intel Xeon).", "r²SCAN+rVV10 single points on the whole and its two parts in our DFT code, 2 runs (96 to 110 atoms): 225 to 690 s each on 60 vCPUs (AMD EPYC, Intel Xeon)."]}